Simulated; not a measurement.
{"formula": "Zr3Au5", "space_group": "P4/mmm", "property": "magnetic ground state among collinear orders", "method": {"name": "r²SCAN", "program": "dft", "known_error": "On metals with no moment on V to Ni or in an f shell in our tests, it told rightly whether a magnet has a net moment or is an antiferromagnet in 4 of 7, gave moments to 7 of 18 that have no magnetic order, and made weak magnets' moments several times too large. Its competing phases and elements may have used any of our builds. Put on one zero, their energies agreed within 0.13 meV per atom in nine of ten, but about one magnetic run in fifty ended in another state."}, "notes": ["The moments are spins alone, and a site's is that within a sphere whose radius is about 0.4 of its atom's shortest bond.", "A label such as Zr1 counts that element's sites, in the structure's order.", "The values with spin–orbit coupling rest on a further run, with no atom moved and the spins started along c. All the others leave it out.", "The polarisation is averaged over about 0.1 eV."], "caution": "Some of these results are doubtful; see the notes after them.", "structure": {"cell": {"a": 3.555, "c": 12.084}, "sites": [["Zr", "1a", 0, 0, 0], ["Zr", "2h", 0.5, 0.5, 0.3648], ["Au", "1b", 0, 0, 0.5], ["Au", "2g", 0, 0, 0.2446], ["Au", "2h", 0.5, 0.5, 0.1223]], "relaxed_in": "r²SCAN", "starting_structure": "a calculated one from the Alexandria database"}, "values": {"magnetic_order": "ferrimagnetic", "kind_of_order_is_decided_in_this_method": false, "net_moment_μB_per_formula_unit": 0.34, "magnetisation_T": 0.026, "site_moments_μB": {"Zr1": -0.19, "Zr2": 0.2}, "spin_polarisation_at_fermi_level_percent": 4, "with_spin_orbit": {"sizes_of_spin_moments_μB": {"Zr": 0.18}, "net_spin_moment_μB_per_formula_unit": 0.39}, "without_it_on_the_same_k_points": {"sizes_of_spin_moments_μB": {"Zr": 0.21}, "net_spin_moment_μB_per_formula_unit": 0.44}, "list_of_orders": [{"order": "the ground state's order (spins opposed in all of the Zr1–Zr2 pairs at 5.07 Å)", "energy_meV_per_magnetic_atom": -2.0}, {"order": "parallel spins", "energy_meV_per_magnetic_atom": 0}, {"order": "another order (0.2 μB on only 1/3 of the Zr)", "energy_meV_per_magnetic_atom": 1.4}, {"order": "no moments", "energy_meV_per_magnetic_atom": 6.4}]}, "ground_state": {"method": "r²SCAN", "program": "dft", "energy_above_hull_meV_per_atom": 37}, "notes_on_the_results": {"notes": ["By their coarse meshes of k-points, the list's energies can be several meV off.", "The magnetic order is undecided, since the lowest states are too close to rank with confidence. One of them has a net moment of 0.9 μB per formula unit, and the values are for another. Spins are parallel out to 5.03 Å, and opposed in all of the Zr1–Zr2 pairs at 5.07 Å and in none of the Zr2–Zr2 pairs at 6.00 Å. DFT often gives a metal weak moments that the real one lacks, so this one's may not be real.", "This is the lowest state found from ten collinear starts. The list's distances and energies, per Zr, are from rougher runs with fewer k-points, on the structure relaxed from parallel spins. With the full k-points, and relaxed only where that promised a gain, this state lies 0.9 meV per Zr below parallel spins. Relaxing this order promised next to no gain, so its structure is the one to which the parallel start relaxed."]}}